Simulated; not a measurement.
{"formula": "La4RuAu3", "space_group": "Pm", "property": "surface energy and work function", "of": {"face": "(1 0 0)", "terminations": ["La, with Ru at 0.48 Å beneath it as cut", "LaAu, with Au at 1.25 Å beneath it as cut"]}, "method": {"name": "r²SCAN on a slab", "program": "dft", "known_error": "In our r²SCAN tests, work functions were 0.2 eV too low on average and up to 0.7 (37 faces of 16 crystals), and five elements' mean surface energies within 21% of measurement; compounds' are untested."}, "notes": ["The surface stress is rough: in our test on one face of a metal, it went from 0.8 to 1.9 N/m with the mesh and the thickness.", "The cut breaks 10.9 La–Au (3.05 to 3.18 Å), 10.9 La–La (3.87 to 4.00 Å), 5.4 Ru–Au (3.22 Å) and 2.7 La–Ru (3.37 Å) bonds per nm², for the two new faces together.", "The slab's two sides differ, so its energy and stress are their means, and any pair of numbers is in the order of the terminations.", "The slab is bare and stoichiometric. A learned potential (PET-OMat) chose its cut and starting positions, from which r²SCAN relaxed it, with its middle held. A reconstruction may have been missed, and no other thickness was tried.", "The values leave out spin–orbit coupling."], "structure": {"cell": {"a": 5.834, "b": 4.782, "c": 7.696, "beta": 92.89}, "sites": [["La", "1a", 0, 0, 0], ["La", "1a", 0.2498, 0, 0.5225], ["La", "1b", 0.5003, 0.5, 0.8651], ["La", "1b", 0.7194, 0.5, 0.3887], ["Ru", "1a", 0.6366, 0, 0.6453], ["Au", "1a", 0.5164, 0, 0.1508], ["Au", "1b", -0.0076, 0.5, 0.7376], ["Au", "1b", 0.2104, 0.5, 0.2261]], "relaxed_in": "r²SCAN", "starting_structure": "a guess, made by putting other elements into another crystal's structure, and relaxing or resizing it with learned potentials", "slab": {"atoms": 24, "thickness_A": 17.5, "surface_cell": {"a": 4.78, "b": 7.7, "gamma": 90.0}}}, "values": {"mean_surface_energy_J_per_m2": 0.87, "work_function_eV": [2.9, 2.69], "mean_tensile_surface_stress_averaged_over_directions_N_per_m": 1.2, "outer_atoms_move_out_from_slab_middle_A": [{"La": -0.13}, {"La": -0.02, "Au": -0.12}]}, "ground_state": {"method": "r²SCAN", "program": "dft", "energy_above_hull_meV_per_atom": 0, "magnetic_order": "none"}, "notes_on_the_results": {"notes": ["Another cut of this face gives 0.92 J/m², as the mean of its two sides."]}, "run_times": {"this_property": ["The learned potential PET-OMat, first guess at the structure, which DFT may not use (8 atoms): 13 s on 4 vCPUs (AMD EPYC).", "The learned potential PET-OMat, screening and relaxations of candidate slabs, 4 runs (at most 112 atoms): from 30 s (1 face) to 3.0 min (15 faces) on 16 vCPUs (Intel Xeon), summing to 5.2 min.", "r²SCAN relaxation in a fixed cell, 5 runs (cell with vacuum): from 58 s (16 atoms, 56 k-points, 5 steps) to 4.6 min (24 atoms, 35 k-points, 7 steps) on 16 vCPUs (Intel Xeon), summing to 14 min.", "r²SCAN single point, 9 runs: from 27 s (8 atoms, 1,120 k-points) to 5.5 min (24 atoms, 80 k-points, cell with vacuum) on 16 vCPUs, summing to 17 min.", "Together these used 9.9 vCPU-hours.", "These runs were for 5 cuts of its faces together."]}}